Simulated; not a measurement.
{"formula": "MoO2F2", "space_group": "Pmc2_1", "property": "band gap under pressure", "method": {"name": "r²SCAN+rVV10, from cells of slightly less and more volume with the shape and atoms relaxed, at 0 K", "program": "dft", "known_error": "In our tests of r²SCAN on nine mostly stiff crystals without moments, the gap's dE/d ln V was on average 1.0 eV from the measured one and its dE/dP 7 meV per GPa, though a soft crystal's error per GPa can be many times that."}, "notes": ["Its molecules, chains or layers are only weakly bound to one another, so the modulus, and any slope per GPa, is rough.", "The remaining notes are on the crystal's structure and ground state.", "In a wide-gap oxide of Ti, V, Nb, Ta, Mo or W, the gap in r²SCAN+rVV10 is typically 0 to 15% below the measured edge of absorption, by our tests."], "caution": "Some of these results are doubtful; see the notes after them.", "structure": {"cell": {"a": 6.38, "b": 3.944, "c": 7.793}, "sites": [["Mo", "2a", 0, 0.0614, 0], ["O", "2a", 0, 0.0063, 0.219], ["O", "2a", 0, 0.4935, 0.9765], ["F", "4c", 0.278, 0.0289, 0.4558]], "relaxed_in": "r²SCAN+rVV10", "starting_structure": "a calculated one from the Alexandria database"}, "values": {"gap_slope_with_pressure_meV_per_GPa": -87.6, "gap_slope_with_log_volume_eV": 1.02, "least_direct_gap_slope_with_log_volume_eV": 1.14, "hydrostatic_bulk_modulus_GPa": 11.6}, "ground_state": {"method": "r²SCAN+rVV10", "program": "dft", "energy_above_hull_meV_per_atom": 61, "band_gap_eV": 3.04, "magnetic_order": "none"}, "notes_on_the_results": {"notes": ["With 2% less and more volume (steps of 0.02 in ln V), and the shape and atoms relaxed, the pressure changes by +0.29 and −0.17 GPa, which is a bulk modulus of 11.6 GPa. Each 1% of volume changes a by 0.82%, b by 0.09% and c by 0.09%.", "The r²SCAN+rVV10 gap changes by −20 meV when squeezed and by +21 meV when stretched, so dE/d ln V is 1.02 eV and dE/dP is −87.6 meV per GPa.", "The least direct gap changes by −22 meV when squeezed and by +23 meV when stretched, so its dE/d ln V is 1.14 eV and its dE/dP is −97.9 meV per GPa.", "In this method a strain lowers the structure's energy, so it is mechanically unstable, and these results are for it with its symmetry kept.", "The remaining notes are on the crystal's structure and ground state.", "The crystal lies 61 meV per atom above another structure of this formula, one from Alexandria in space group Cmcm."]}, "run_times": {"this_property": ["r²SCAN+rVV10 relaxation in a fixed cell, 6 runs (10 atoms, 200 k-points): from 9 s (1 step) to 20 s (5 steps) on 16 vCPUs (AMD EPYC), summing to 82 s.", "r²SCAN+rVV10 single point with band energies, 3 runs (10 atoms, 54 k-points, bands at 44 k-points): 15 to 16 s each on 4 vCPUs (AMD EPYC), summing to 47 s.", "Together these used 25 vCPU-minutes."]}}